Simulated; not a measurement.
{"material": "Os(0001) on NiGe(210) (MnP structure)", "family": "metal films on silicides and a germanide", "design": {"metal": "Os(0001)", "substrate": "NiGe(210)"}, "interface": "Os(0001) on NiGe(210) (MnP structure)", "metal_structure": "hcp", "model": "A clean film on a clean face, at 0 K. It is strained to a common cell with at least six of its atoms to a layer, and never to a smaller one or a multiple of that, even where the two lattices match, so it usually meets the face at many different sites. The work of adhesion is the work to part them, or twice the metal's surface energy if that is less. The contact angle follows from it by the Young–Dupré equation.", "method": "r²SCAN+rVV10 with PAW at 450 eV, in the DFT code. The learned potential PET-MAD searched for the face's reconstruction and the film's placing, and DFT relaxed the lowest that it found, with the ceramic's lower half held and the film's outer layers rigid. There is no dipole correction. Each material's crystal and surface energy, and an insulator's band edges, were calculated once beforehand, and aren't among this design's timed runs.", "check_against_measurements": {"summary": "No measurement of wetting was found for these crystals, so the values are unchecked. On insulating oxides and halides, the same method's changes were 0.73 J/m² off, against 0.84 for predicting none.", "properties": {}}, "warnings": ["To fit the cell, the film is strained by over 7% in one direction, far more than a thick film would hold. The work to part is that strained film's, while the metal's surface energy, which sets the contact angle and caps the work of adhesion, is the unstrained one."], "work_of_adhesion_J_per_m2": 3.28, "work_to_part_J_per_m2": 3.28, "work_to_part_before_sides_relax_J_per_m2": 3.55, "work_to_part_by_PET_MAD_J_per_m2": 2.58, "given_back_as_sides_relax_J_per_m2": {"film": 0.08, "ceramic": 0.19}, "contact_angle_degrees": 96, "metal_surface_energy_J_per_m2": 3.64, "ceramic_surface_energy_mean_of_both_faces_J_per_m2": 1.72, "first_layer_above_highest_ceramic_atom_angstrom": 1.89, "first_layer_to_nearest_ceramic_atom": {"Os–Ge": {"least_angstrom": 2.43, "mean_angstrom": 2.66, "film_atoms": 8, "film_atoms_near_the_least": 6, "near_means_within_angstrom": 0.35}, "Os–Ni": {"least_angstrom": 2.5, "mean_angstrom": 2.86, "film_atoms": 8, "film_atoms_near_the_least": 6, "near_means_within_angstrom": 0.35}}, "in_the_top_angstrom_of_a_cell_of_the_bare_face": "2 Ge and 2 Ni", "area_angstrom2": 50.2, "film_principal_strains": [0.0588, -0.0829], "angle_as_laid_between_film_shortest_in_plane_bond_and_face_shortest_repeat_degrees": 0.0, "k_mesh": [5, 3, 1], "crystals": ["NiGe is indexed in Pnma, with a = 5.301 Å, b = 3.433 Å, c = 5.782 Å, as DFT relaxed it. It started from the Crystallography Open Database's entry 9008935, which PET-MAD relaxed first."], "structure_relaxed_by_PET_MAD": {"cell_angstrom": [[0.0, 5.782, 0.0], [-8.674, 0.0, 0.0], [0.0, 0.0, 27.089]], "elements": ["Ge", "Ge", "Ni", "Ni", "Ni", "Ni", "Ge", "Ge", "Ge", "Ge", "Ni", "Ni", "Ni", "Ni", "Ge", "Ge", "Ge", "Ge", "Ni", "Ni", "Ni", "Ni", "Ge", "Ge", "Ge", "Ge", "Ni", "Ni", "Ni", "Ni", "Ge", "Ge", "Os", "Os", "Os", "Os", "Os", "Os", "Os", "Os", "Os", "Os", "Os", "Os", "Os", "Os", "Os", "Os", "Os", "Os", "Os", "Os", "Os", "Os", "Os", "Os", "Os", "Os", "Os", "Os", "Os", "Os", "Os", "Os"], "positions_angstrom": [[-2.735, 2.131, 5.501], [-7.071, 0.762, 5.5], [-4.778, 1.052, 5.89], [-0.441, 1.838, 5.889], [-6.066, 4.835, 6.836], [-1.729, 3.838, 6.836], [-8.047, 3.65, 6.747], [-3.71, 5.022, 6.747], [-5.585, 2.498, 7.448], [-1.247, 0.392, 7.448], [-7.528, 1.122, 7.849], [-3.192, 1.768, 7.849], [-0.14, 4.674, 8.862], [-4.478, 3.999, 8.862], [-2.131, 3.388, 9.092], [-6.468, 5.285, 9.092], [-8.21, 2.436, 9.615], [-3.869, 0.449, 9.611], [-1.511, 1.117, 9.793], [-5.843, 1.777, 9.792], [-2.837, 4.646, 10.946], [-7.183, 4.028, 10.942], [-4.825, 3.343, 11.186], [-0.487, 5.337, 11.182], [-2.291, 2.332, 11.834], [-6.627, 0.582, 11.826], [-4.312, 1.126, 11.88], [-8.674, 1.765, 11.892], [-5.568, 4.652, 12.942], [-1.164, 4.015, 12.951], [-7.388, 3.141, 13.132], [-3.06, 5.511, 13.144], [-4.771, 5.656, 15.076], [-4.893, 2.951, 15.126], [-2.595, 4.123, 15.103], [-0.552, 5.828, 15.109], [-2.709, 1.515, 15.094], [-0.441, 2.724, 15.019], [-7.036, 4.47, 15.154], [-6.928, 1.294, 15.008], [-5.51, 4.383, 17.239], [-5.446, 1.337, 17.202], [-3.359, 2.91, 17.263], [-1.088, 4.22, 17.209], [-3.254, 5.684, 17.224], [-1.184, 1.49, 17.227], [-7.6, 2.776, 17.188], [-7.7, 5.852, 17.248], [-4.797, 5.75, 19.433], [-4.797, 2.86, 19.433], [-2.628, 4.305, 19.433], [-0.46, 5.75, 19.433], [-2.628, 1.414, 19.433], [-0.46, 2.86, 19.433], [-6.966, 4.305, 19.433], [-6.966, 1.414, 19.433], [-5.52, 4.305, 21.589], [-5.52, 1.414, 21.589], [-3.351, 2.86, 21.589], [-1.183, 4.305, 21.589], [-3.351, 5.75, 21.589], [-1.183, 1.414, 21.589], [-7.689, 2.86, 21.589], [-7.689, 5.75, 21.589]]}, "structure_relaxed_by_DFT": {"cell_angstrom": [[0.0, 5.782, 0.0], [-8.674, 0.0, 0.0], [0.0, 0.0, 27.089]], "elements": ["Ge", "Ge", "Ni", "Ni", "Ni", "Ni", "Ge", "Ge", "Ge", "Ge", "Ni", "Ni", "Ni", "Ni", "Ge", "Ge", "Ge", "Ge", "Ni", "Ni", "Ni", "Ni", "Ge", "Ge", "Ge", "Ge", "Ni", "Ni", "Ni", "Ni", "Ge", "Ge", "Os", "Os", "Os", "Os", "Os", "Os", "Os", "Os", "Os", "Os", "Os", "Os", "Os", "Os", "Os", "Os", "Os", "Os", "Os", "Os", "Os", "Os", "Os", "Os", "Os", "Os", "Os", "Os", "Os", "Os", "Os", "Os"], "positions_angstrom": [[-2.735, 2.131, 5.501], [-7.071, 0.762, 5.5], [-4.778, 1.052, 5.89], [-0.441, 1.838, 5.889], [-6.066, 4.835, 6.836], [-1.729, 3.838, 6.836], [-8.047, 3.65, 6.747], [-3.71, 5.022, 6.747], [-5.585, 2.498, 7.448], [-1.247, 0.392, 7.448], [-7.528, 1.122, 7.849], [-3.192, 1.768, 7.849], [-0.14, 4.674, 8.862], [-4.478, 3.999, 8.862], [-2.131, 3.388, 9.092], [-6.468, 5.285, 9.092], [-8.252, 2.437, 9.59], [-3.914, 0.453, 9.589], [-1.55, 1.11, 9.806], [-5.887, 1.78, 9.804], [-2.862, 4.662, 10.925], [-7.199, 4.009, 10.925], [-4.806, 3.305, 11.143], [-0.471, 5.364, 11.144], [-2.327, 2.345, 11.86], [-6.663, 0.54, 11.855], [-4.343, 1.08, 11.879], [-8.679, 1.806, 11.882], [-5.47, 4.644, 12.868], [-1.136, 4.025, 12.868], [-7.248, 3.087, 13.094], [-2.918, 5.578, 13.096], [-4.76, 5.782, 14.976], [-4.952, 2.902, 15.016], [-2.668, 4.132, 15.034], [-0.617, 5.76, 15.016], [-2.673, 1.608, 14.902], [-0.421, 2.892, 14.975], [-7.004, 4.536, 15.032], [-7.014, 1.279, 14.908], [-5.508, 4.421, 17.115], [-5.519, 1.354, 17.091], [-3.405, 2.856, 17.139], [-1.166, 4.243, 17.116], [-3.29, 5.787, 17.119], [-1.186, 1.53, 17.086], [-7.627, 2.867, 17.117], [-7.742, 5.817, 17.139], [-4.839, 5.776, 19.286], [-4.839, 2.885, 19.286], [-2.67, 4.331, 19.286], [-0.501, 5.776, 19.286], [-2.67, 1.44, 19.286], [-0.501, 2.885, 19.286], [-7.007, 4.331, 19.286], [-7.007, 1.44, 19.286], [-5.562, 4.331, 21.442], [-5.562, 1.44, 21.442], [-3.393, 2.885, 21.442], [-1.224, 4.331, 21.442], [-3.393, 5.776, 21.442], [-1.224, 1.44, 21.442], [-7.73, 2.885, 21.442], [-7.73, 5.776, 21.442]]}, "run_times": ["search of a film's placings with PET-MAD (64 atoms): 60 s on 16 vCPUs (AMD EPYC).", "r²SCAN+rVV10 relaxation of a slab, 5 runs (32 to 64 atoms): 42 to 365 s each on 16 vCPUs (AMD EPYC, Intel Xeon)."]}